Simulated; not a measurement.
{"title": "A matched pair for the selective deposition of HfO₂: Hf(NMe₂)₄, with aniline as the inhibitor, on W(110) and on Si₃N₄", "precursor": "Hf(NMe₂)₄ [tetrakis(dimethylamido)hafnium]", "inhibitor": "aniline", "co-reactant": "H₂O [water]", "series": ["Selective deposition: each precursor, after aniline, on two surfaces. The first is bare W(110), and the second is amorphous Si₃N₄ with 4.3 NH₂ and 4.3 NH per nm²", "Selective deposition: Hf(NMe₂)₄ [tetrakis(dimethylamido)hafnium], after each inhibitor, on two surfaces. The first is bare W(110), and the second is amorphous Si₃N₄ with 4.3 NH₂ and 4.3 NH per nm²", "Selective deposition: Hf(NMe₂)₄ [tetrakis(dimethylamido)hafnium], after aniline, on two surfaces. The first is bare W(110), and the second is each member in turn"], "method": "Plane-wave PAW DFT, on periodic slabs. Learned potentials quenched any glass and proposed the poses and paths, and r²SCAN+rVV10 refined the lowest, so it gives the structures, bond lengths and charges. The other functionals' energies are single points on those structures, with hybrids only where the slab has a gap. A lower pose or path may exist, and only a few sorts of first reaction were searched. On a layer those were up to three sorts at what is left of the surface, and one attack on the inhibitor.", "known_errors": "Such calculations failed our test of whether they predict a measured selectivity. A kinetic rule, which we fixed beforehand, turned their energies into a call of growth on one surface, on the other, or with no selectivity. It was right for 22 of 50 published cases (44%), where always saying “no selectivity” is right for 25. Of the 25 selective cases it got 6 and had 3 backwards, and it called 9 of the other 25 selective. Where all the functionals agreed it was right for 19 of 38. On 24 further cases it got 11, as does that same guess. This tests the slabs, the energies and that rule together, and says nothing of any one energy's accuracy. The simpler comparisons of rates that are given here weren't tested themselves, and neither they nor the methods' agreement should be read as a forecast of whether or where a film grows. Each surface is one small, ideal patch, which is taken to stay as it is. A rate is that of the most reactive site that was found, however scarce, so a face with few such sites can seem as reactive as one with many. Steps, grain boundaries, dirt, later reactions, the precursor's decomposition in the gas and the growth of nuclei are left out, so a ratio of first steps' rates isn't a film's selectivity. This method's transition states missed our check against measurements: r²SCAN+rVV10 put 18 of 19, mostly of small molecules on silicon and metals, lower against the gas than experiments do, and was off by 0.38 eV on average (76% of their mean size, or 3.7 decades in a rate at 250 °C), and rev-vdW-DF2 by 0.30 eV (59%). A second check judged r²SCAN+rVV10's mean errors by pass marks that we fixed beforehand. Its measurements are mostly of small molecules, and its desorptions mostly of weakly bound ones, near 200 K. The 55 free-energy barriers to desorption from metals were 22% off, mostly too high, which passes, but is no better than guessing one value for all (rev-vdW-DF2 was 30% off, mostly too low, and misses). Without Au and Ag r²SCAN+rVV10's error is 32%, which would miss. The 31 on bare oxides and graphite were 18% off, which passes (rev-vdW-DF2 was 29% off, and misses). The 20 prefactors of desorption were 1.5 decades off, mostly too high, which only just passes, but is no better than guessing one value for all. The 16 free-energy barriers to a first reaction on metals were 26% off, mostly too low, which misses (rev-vdW-DF2 was 26% off, mostly too low, and misses). The 14 free-energy barriers to a layer's decomposition on metals were 51% off, mostly too high, which misses, and is no better than guessing one value for all (rev-vdW-DF2 was 50% off, and misses). The worst was four times too high, in a perfect layer that left its fragments no free site, and 3 more layers gave no value. The 10 chances that a precursor reacts at a collision were 4.2 decades off, too high in 8, which misses, and is no better than guessing one value for all (rev-vdW-DF2 was 4.0 decades off, too high in 8, and misses). About half of those references are our estimates from the dose that saturates a face, whereas the calculation is for its best site. The 12 chances that H₂ or CH₄ reacts at a collision with a metal were 1.6 decades off, too high in 12, which passes (rev-vdW-DF2 was 1.0 decades off, too high in 10, and passes). The 43 full layers' densities were 27% off, which misses. On metals the outcome was right for 42 of 43 molecules that react on heating, and 18 of 27 that leave whole, which misses. Another 5 of its slowest cases hadn't ended. No rate was checked for a precursor of Mo, Ru or Hf, on a native oxide, or for any precursor on a layer. The Si₃N₄ slab isn't in its lowest form. The values here count from the slab as it was prepared, unless they say otherwise.", "definitions": "Energies are electronic ones, in eV, with no zero-point term. A binding energy, a top and a reaction energy count from the surface and the molecule apart, and are negative where they lie lower. A reaction's top is its highest saddle, or what stands in for one, and its products may lie higher still. Its barrier is that top above the whole molecule's bound state, as it's given. No barrier was searched between that state and the gas or a path's start, so the desorption barrier is taken as the binding's size. A reaction's values are those of the site where its path was followed, and its product may lie lower at another. A table of the fastest reaction's rates takes each method's own fastest at each temperature. But on a layer each reaction's way in from the gas was followed too, and gives the top where it's the harder step. A layer's loss counts from the intact layer, with any co-reactant apart. It's that of one of the better-held molecules, so a weaker one may go sooner, and the last ones later. A method that has no value for it is given r²SCAN+rVV10's in the fates. Those and the uptakes are a freshly dosed layer's, before any co-reactant. A star marks what is bound to the surface, and ·H a molecule or ligand that has taken up a hydrogen.", "rates": {"about": "Rates are by transition-state theory, from each named method's energies on r²SCAN+rVV10's structures, with a value for each temperature. The spread is the range of the methods' logarithms. rev-vdW-DF2 and optB88-vdW are close kin, so their agreement shows little. Gases are ideal, with their translation, rigid rotation, symmetry number and spin. Calculated vibrations are r²SCAN+rVV10's harmonic ones, of the whole molecule and of the surface's light atoms that it engages. A small imaginary one counts as real, and any under 50 cm⁻¹ is raised to that. Estimated vibrations come from a rule of ours, which turns a gas's rigid motions into soft vibrations and is fitted to calculated ones, so their prefactors are only typical ones. On 919 calculated states, most of them outside that fit, it misses the free energy's thermal part by 12% on average (about 13-fold in a rate at 280 °C), and by far more with bulky ligands, so it's shifted to match a like calculated state where there is one. For a bulky precursor that is bonded or reacting on an insulator's layer, that shift instead comes from fits of ours to how tightly its structure is held, made on about 4,000 calculated states. With each face left out in turn, they miss those states' thermal part by 5% on average (about threefold in a rate at 250 °C). They're less sure in the most crowded states, and at a top that is no saddle. On a conductor's layer the same fits are used, and are less sure, since they were made on insulators. They're corrected there by half of their mean miss on the clean face, for that precursor or else for others. Every site is taken to cover 0.2 nm², to match the calculated one, to ignore its neighbours and to trap each molecule that strikes it while it's empty. Desorption follows from that by detailed balance. “At once” marks a constant over kT/h, about 10¹³ s⁻¹, where this theory fails and no spread is given. A reaction's rate is how fast an unreacted site is converted for good, if that were its only reaction. A product can fall back until its by-product leaves, or until a further step uses it up, which is assumed to take a second. Only the time that a site spends unreacted is counted, so a rate can exceed that step's. A layer's group that leaves as a molecule counts as lost only once it's in the gas. An H atom that splits off an arriving molecule on a metal is assumed not to return. The rate includes the wait for a molecule, so it can't exceed the collisions, and methods that all reach that limit may still differ on the barrier. Tunnelling, other conformers and a weakly bound molecule's free gliding are left out, so the spread isn't the whole error. These are single steps on an ideal face, and not rates of growth.", "celsius": [150, 250, 350], "pressures_Pa": {"precursor": 10, "inhibitor": 100, "co-reactant": 100}}, "surfaces": {"W(110)": {"is": "bare W(110)", "work_function_eV": {"r²SCAN+rVV10": 4.99}}, "Si₃N₄": {"is": "amorphous Si₃N₄ with 4.3 NH₂ and 4.3 NH per nm²", "note": "This is one patch of 1.2 nm² of one glass, whose sites differ from each other and from other patches'. Its top has tetrahedra that share an edge, which may be unusually reactive.", "slab's_band_edges_from_the_vacuum_eV": {"r²SCAN+rVV10": {"highest_filled": -4.53, "lowest_empty": -0.76}, "HSE06-D3(BJ)": {"highest_filled": -5.15, "lowest_empty": -0.75}}}}, "precursor_on_the_clean_surfaces": {"W(110)": {"cell": "1.13 nm², 64 atoms before the gas, 3×3 k-points and 510 eV", "whole_molecule": {"held_by": "3 bonds between its Hf and the face's W and 3 bonds between its N and the face's W", "shortest_distances_Å": {"its Hf to the face's W": 2.97, "its N to the face's W": 2.3}, "its_most_stretched_bond": "Hf–N, by 7%", "bader_charge_of_the_bound_molecule_e": -0.37, "binding_energy_eV": {"r²SCAN+rVV10": -4.02, "rev-vdW-DF2": -3.41, "optB88-vdW": -3.36, "spread": "0.66 eV (16%)"}, "vibrations": "calculated", "desorption": {"log10_prefactor_per_second_at_250_C": 23.8, "log10_rate_constant_per_second": {"r²SCAN+rVV10": [-23.7, -14.6, -8.5], "rev-vdW-DF2": [-16.6, -8.8, -3.6], "optB88-vdW": [-15.9, -8.3, -3.2], "spread": [7.8, 6.3, 5.3]}}}, "fastest_reaction_by_r²SCAN+rVV10_at_250_C": {"equation": "Hf(NMe₂)₄ → C₈H₂₃HfN₄* + H*, by C–H scission", "sort": "scission of one of its C–H bonds", "lengths_at_its_top_Å": {"C–H, parting": 1.48}, "bader_charge_of_the_gas's_atoms_at_its_end_e": -1.24, "barrier_eV": {"r²SCAN+rVV10": 0.4, "rev-vdW-DF2": 0.37, "optB88-vdW": 0.44, "spread": "0.07 eV (18%)"}, "top_eV": {"r²SCAN+rVV10": -3.62, "rev-vdW-DF2": -3.04, "optB88-vdW": -2.92, "spread": "0.70 eV (19%)"}, "reaction_energy_eV": {"r²SCAN+rVV10": -4.89, "rev-vdW-DF2": -4.13, "optB88-vdW": -3.96, "spread": "0.93 eV (19%)"}, "vibrations": "calculated", "log10_prefactor_per_second_at_250_C": 13.2}, "log10_rate_of_the_fastest_reaction_per_site_per_second": {"r²SCAN+rVV10": [4.1, 4.1, 4.0], "rev-vdW-DF2": [4.1, 4.1, 4.0], "optB88-vdW": [4.1, 4.1, 4.0], "spread": [0.0, 0.0, 0.0]}, "other_reactions": [{"equation": "Hf(NMe₂)₄ → Hf(NMe₂)₃* + NMe₂*", "doubts": ["Some of these results are doubtful; see the notes after them."], "r²SCAN+rVV10": {"top_eV": -3.58, "reaction_energy_eV": -4.24}, "notes_on_the_results": {"doubts": ["At 250 °C its product mostly falls back.", "One of its bonds parts where no saddle was located, so its saddle is that of another stage."]}}]}, "Si₃N₄": {"cell": "1.16 nm², 105 atoms before the gas, 1×1 k-points and 510 eV", "doubts": ["Some of these results are doubtful; see the notes after them."], "whole_molecule": {"held_by": "1 bond between its N and the face's Si and 2 bonds between its Hf and the face's N", "shortest_distances_Å": {"its N to the face's Si": 1.94, "its Hf to the face's N": 2.43}, "its_most_stretched_bond": "Hf–N, by 20%", "bader_charge_of_the_bound_molecule_e": -0.08, "binding_energy_eV": {"r²SCAN+rVV10": -1.25, "rev-vdW-DF2": -0.98, "optB88-vdW": -1.29, "HSE06-D3(BJ)": -1.34, "ωB97M-V": -1.46, "spread": "0.48 eV (38%)"}, "vibrations": "calculated", "desorption": {"log10_prefactor_per_second_at_250_C": 23.6, "log10_rate_constant_per_second": {"r²SCAN+rVV10": [10.5, 13.0, "at once"], "rev-vdW-DF2": ["at once", "at once", "at once"], "optB88-vdW": [9.9, 12.6, "at once"], "HSE06-D3(BJ)": [9.3, 12.1, "at once"], "ωB97M-V": [7.9, 10.9, 13.0]}}}, "fastest_reaction_by_r²SCAN+rVV10_at_250_C": {"equation": "N–H* + Hf(NMe₂)₄ → N–Hf(NMe₂)₃* + HNMe₂", "doubts": ["Some of these results are doubtful; see the notes after them."], "sort": "exchange of its NMe₂ with the face's N–H", "lengths_at_its_top_Å": {"N–H, parting": 1.32, "H–N, forming": 1.27, "Hf–N, forming": 2.56}, "barrier_eV": {"r²SCAN+rVV10": 0.34, "rev-vdW-DF2": 0.35, "optB88-vdW": 0.35, "HSE06-D3(BJ)": 0.41, "ωB97M-V": 0.47, "spread": "0.13 eV (38%)"}, "top_eV": {"r²SCAN+rVV10": -0.91, "rev-vdW-DF2": -0.63, "optB88-vdW": -0.94, "HSE06-D3(BJ)": -0.93, "ωB97M-V": -0.99, "spread": "0.36 eV (40%)"}, "reaction_energy_with_the_by_product_in_the_gas_eV": {"r²SCAN+rVV10": -0.33, "rev-vdW-DF2": -0.21, "optB88-vdW": -0.4, "HSE06-D3(BJ)": -0.52, "ωB97M-V": -0.39, "spread": "0.31 eV (94%)"}, "the_same_with_the_product_settled_to_a_lower_form_which_the_rates_do_not_use_eV": {"r²SCAN+rVV10": -1.11, "rev-vdW-DF2": -0.92, "optB88-vdW": -1.14, "HSE06-D3(BJ)": -1.28, "ωB97M-V": -1.27, "spread": "0.36 eV (32%)"}, "desorption_barrier_of_the_by_product_eV": {"r²SCAN+rVV10": 0.65, "rev-vdW-DF2": 0.51, "optB88-vdW": 0.64, "HSE06-D3(BJ)": 0.53, "ωB97M-V": 0.73, "spread": "0.22 eV (34%)"}, "vibrations": "calculated", "log10_prefactor_per_second_at_250_C": 13.1, "notes_on_the_results": {"doubts": ["A neighbouring proton served, and at the path's end its group hasn't got the reacting group's own in return.", "On its path the molecule comes near its periodic image, so the values include that contact."]}}, "log10_rate_of_the_fastest_reaction_per_site_per_second": {"r²SCAN+rVV10": [3.3, 1.8, 0.5], "rev-vdW-DF2": [0.6, -0.8, -1.7], "optB88-vdW": [3.8, 2.1, 0.8], "HSE06-D3(BJ)": [3.8, 2.1, 0.7], "ωB97M-V": [3.9, 2.6, 1.1], "spread": [3.3, 3.4, 2.8]}, "other_reactions": [{"equation": "Hf(NMe₂)₄ → HfC₈H₂₄N₄*, with new covalent bonds, with further changes of bonds", "doubts": ["Some of these results are doubtful; see the notes after them."], "r²SCAN+rVV10": {"top_eV": 0.07, "reaction_energy_eV": -2.14}, "notes_on_the_results": {"doubts": ["Bonds other than its own changed too, and the energies include that.", "Its reaction energy is that of a lower form of the product, to which no way was calculated."]}}], "notes_on_the_results": {"doubts": ["The bound molecule has a bond far longer than in the gas (Hf–N, by 20%), so it's only loosely called whole."]}}}, "inhibitor_on_the_clean_surfaces": {"W(110)": {"cell": "1.13 nm², 64 atoms before the gas, 3×3 k-points and 510 eV", "whole_molecule": {"held_by": "10 bonds between its C and the face's W and 1 bond between its N and the face's W", "shortest_distances_Å": {"its C to the face's W": 2.19, "its N to the face's W": 2.28}, "its_most_stretched_bond": "C–C, by 6%", "bader_charge_of_the_bound_molecule_e": -1.12, "binding_energy_eV": {"r²SCAN+rVV10": -3.68, "rev-vdW-DF2": -3.2, "optB88-vdW": -2.91, "spread": "0.77 eV (21%)"}, "vibrations": "calculated", "desorption": {"log10_prefactor_per_second_at_250_C": 19.5, "log10_rate_constant_per_second": {"r²SCAN+rVV10": [-24.6, -16.1, -10.4], "rev-vdW-DF2": [-18.8, -11.5, -6.5], "optB88-vdW": [-15.3, -8.7, -4.2], "spread": [9.3, 7.4, 6.2]}}}, "fastest_reaction_by_r²SCAN+rVV10_at_250_C": {"equation": "aniline → NHPh* + H*, by N–H scission", "doubts": ["Some of these results are doubtful; see the notes after them."], "sort": "scission of its N–H bond", "lengths_at_its_top_Å": {"N–H, parting": 1.38}, "bader_charge_of_the_gas's_atoms_at_its_end_e": -1.82, "barrier_eV": {"r²SCAN+rVV10": 0.92, "rev-vdW-DF2": 0.89, "optB88-vdW": 0.91, "spread": "0.03 eV (3%)"}, "top_eV": {"r²SCAN+rVV10": -2.77, "rev-vdW-DF2": -2.31, "optB88-vdW": -2.0, "spread": "0.77 eV (28%)"}, "vibrations": "calculated", "log10_prefactor_per_second_at_250_C": 13.5, "notes_on_the_results": {"doubts": ["By r²SCAN+rVV10 at 250 °C its H could return within a second, so its rate holds only if that H is carried off.", "Its reaction energy is that of a lower form of the product, to which no way was calculated."]}}, "log10_rate_of_the_fastest_reaction_per_site_per_second": {"r²SCAN+rVV10": [4.4, 5.3, 5.3], "rev-vdW-DF2": [4.8, 5.3, 5.3], "optB88-vdW": [4.5, 5.3, 5.3], "spread": [0.4, 0.0, 0.0]}, "other_reactions": [{"equation": "aniline → C₆H₆N* + H*, by C–H scission", "r²SCAN+rVV10": {"top_eV": -2.75}}]}, "Si₃N₄": {"cell": "1.16 nm², 105 atoms before the gas, 1×1 k-points and 510 eV", "whole_molecule": {"held_by": "1 hydrogen bond between its H and the face's N", "shortest_distances_Å": {"its H to the face's N": 2.11}, "bader_charge_of_the_bound_molecule_e": -0.02, "binding_energy_eV": {"r²SCAN+rVV10": -0.89, "rev-vdW-DF2": -0.82, "optB88-vdW": -0.97, "HSE06-D3(BJ)": -0.98, "ωB97M-V": -0.91, "spread": "0.16 eV (18%)"}, "vibrations": "calculated", "desorption": {"log10_prefactor_per_second_at_250_C": 17.1, "log10_rate_constant_per_second": {"r²SCAN+rVV10": [7.8, 9.6, 10.8], "rev-vdW-DF2": [8.7, 10.3, 11.4], "optB88-vdW": [6.8, 8.8, 10.1], "HSE06-D3(BJ)": [6.8, 8.8, 10.1], "ωB97M-V": [7.6, 9.4, 10.7], "spread": [1.9, 1.5, 1.3]}}}, "fastest_reaction_by_r²SCAN+rVV10_at_250_C": {"equation": "aniline → NHPh* + H*, by N–H scission, opening one of the face's Si–N bonds", "sort": "scission of its N–H bond", "lengths_at_its_top_Å": {"N–H, parting": 1.36, "N–Si, parting": 1.89, "H–N, forming": 1.26, "N–Si, forming": 2.05}, "bader_charge_of_the_gas's_atoms_at_its_end_e": -0.46, "barrier_eV": {"r²SCAN+rVV10": 1.58, "rev-vdW-DF2": 1.53, "optB88-vdW": 1.59, "HSE06-D3(BJ)": 1.59, "ωB97M-V": 1.71, "spread": "0.18 eV (11%)"}, "top_eV": {"r²SCAN+rVV10": 0.69, "rev-vdW-DF2": 0.71, "optB88-vdW": 0.62, "HSE06-D3(BJ)": 0.61, "ωB97M-V": 0.8, "spread": "0.19 eV (28%)"}, "vibrations": "calculated", "log10_prefactor_per_second_at_250_C": 11.9}, "log10_rate_of_the_fastest_reaction_per_site_per_second": {"r²SCAN+rVV10": [-8.0, -6.9, -7.6], "rev-vdW-DF2": [-8.3, -7.6, -8.0], "optB88-vdW": [-7.1, -6.1, -6.9], "HSE06-D3(BJ)": [-7.1, -6.0, -6.8], "ωB97M-V": [-9.3, -7.6, -7.5], "spread": [2.2, 1.6, 1.2]}, "other_reactions": [{"equation": "NH₂* + aniline → NHPh* + NH₃", "r²SCAN+rVV10": {"top_eV": 0.96, "reaction_energy_with_the_by_product_in_the_gas_eV": -0.27}}]}}, "inhibitor_layers": {"W(110)": {"form": "a layer of C₆H₆N from aniline, held by N–W and C–W bonds (aniline → C₆H₆N* + ½ H₂)", "molecules_in_the_cell": 4, "molecules_per_nm2": 2.7, "height_Å": 3.5, "bonds_to_the_face": {"N–W": {"for_each_molecule": 2.0, "mean_Å": 2.21}, "C–W": {"for_each_molecule": 6.0, "mean_Å": 2.4}}, "share_of_the_face_hidden_from_above": 0.9, "widest_opening_from_above_Å": 1.9, "widest_opening_with_one_missing_Å": 4.2, "energy_of_adding_the_first_eV": {"r²SCAN+rVV10": -3.16, "rev-vdW-DF2": -2.84, "optB88-vdW": -2.62, "spread": "0.54 eV (17%)"}, "loss_by_H₂O": {"equation": "C₆H₆N* + H₂O → aniline + OH*", "doubts": ["Some of these results are doubtful; see the notes after them."], "note": "In r²SCAN+rVV10 its top is crossed far faster than this, and the rate is set by the escape of what leaves.", "vibrations": "calculated", "notes_on_the_results": {"doubts": ["The layer is crowded, in that its weakest molecule gains 1.6 eV less than a lone one in r²SCAN+rVV10. Any one molecule's loss can relieve that, so a fast loss may only thin the layer."]}}}, "Si₃N₄": {"no_layer": "No layer was built, since by r²SCAN+rVV10 the whole molecule leaves within a second even at 100 °C, and no reaction that was found would leave a lasting product within an hour at 1 kPa and up to 400 °C."}}, "precursor_on_a_full_layer": {"W(110)": {"cell": "1.48 nm², with 136 atoms in the slab and its layer, 2×2 k-points and a cutoff of 510 eV", "whole_molecule": {"held_by": "no bond or hydrogen bond, going by distances", "shortest_distances_Å": {"its H to an inhibitor's H": 2.1}, "height_of_its_Hf_above_the_undisturbed_layer's_highest_heavy_atom_Å": 1.7, "bader_charge_of_the_bound_molecule_e": -0.01, "binding_energy_eV": {"r²SCAN+rVV10": -0.97, "rev-vdW-DF2": -0.82, "optB88-vdW": -1.12, "spread": "0.30 eV (31%)"}, "vibrations": "estimated", "desorption": {"log10_prefactor_per_second_at_250_C": 19.1, "log10_rate_constant_per_second": {"r²SCAN+rVV10": [8.8, 10.8, 12.1], "rev-vdW-DF2": [10.6, 12.3, "at once"], "optB88-vdW": [7.1, 9.4, 11.0], "spread": [3.5, 2.9, null]}}}, "fastest_reaction_by_r²SCAN+rVV10_at_250_C": {"equation": "Hf(NMe₂)₄ → C₈H₂₃HfN₄* + H*, by C–H scission", "doubts": ["Some of these results are doubtful; see the notes after them."], "sort": "scission of one of its C–H bonds", "lengths_at_its_top_Å": {"C–H, parting": 1.63}, "barrier_eV": {"r²SCAN+rVV10": 1.0, "rev-vdW-DF2": 1.15, "optB88-vdW": 1.25, "spread": "0.25 eV (25%)"}, "top_eV": {"r²SCAN+rVV10": 0.03, "rev-vdW-DF2": 0.33, "optB88-vdW": 0.13, "spread": "0.30 eV"}, "reaction_energy_eV": {"r²SCAN+rVV10": -0.86, "rev-vdW-DF2": -0.47, "optB88-vdW": -0.64, "spread": "0.39 eV (45%)"}, "vibrations": "estimated", "log10_prefactor_per_second_at_250_C": 11.6, "notes_on_the_results": {"doubts": ["By r²SCAN+rVV10 at 250 °C its H could return within a second, so its rate holds only if that H is carried off.", "Its saddle wasn't followed down to the reactants and the products.", "The search moved inhibitors by up to 1.9 Å across the face, and the energies include that. No barrier to those moves was calculated, so the layer may block more than this shows."]}}, "log10_rate_of_the_fastest_reaction_per_site_per_second": {"r²SCAN+rVV10": [-2.8, -3.0, -3.0], "rev-vdW-DF2": [-6.4, -5.9, -5.5], "optB88-vdW": [-4.0, -4.0, -3.9], "spread": [3.6, 2.9, 2.5]}, "other_reactions": [{"equation": "Hf(NMe₂)₄ → Hf(NMe₂)₃* + NMe₂*", "doubts": ["Some of these results are doubtful; see the notes after them."], "r²SCAN+rVV10": {"top_eV": 0.53, "reaction_energy_eV": -0.54}, "notes_on_the_results": {"doubts": ["At 250 °C its product mostly falls back.", "The search moved inhibitors by up to 2.3 Å across the face, and the energies include that. No barrier to those moves was calculated, so the layer may block more than this shows."]}}, {"equation": "[C₆H₅N]H* + Hf(NMe₂)₄ → [C₆H₅N]Hf(NMe₂)₃* + HNMe₂, where the inhibitor's group is in square brackets", "r²SCAN+rVV10": {"reaction_energy_with_the_by_product_in_the_gas_eV": -0.62}}]}}, "precursor_on_a_layer_with_one_molecule_missing": {"W(110)": {"cell": "1.48 nm², with 123 atoms in the slab and its layer, 2×2 k-points and a cutoff of 510 eV", "whole_molecule": {"held_by": "hydrogen bonding of its N to an inhibitor's H", "shortest_distances_Å": {"its N to an inhibitor's H": 2.35}, "height_of_its_Hf_above_the_undisturbed_layer's_highest_heavy_atom_Å": 2.6, "bader_charge_of_the_bound_molecule_e": -0.05, "binding_energy_eV": {"r²SCAN+rVV10": -1.08, "rev-vdW-DF2": -0.88, "optB88-vdW": -1.17, "spread": "0.29 eV (27%)"}, "vibrations": "estimated", "desorption": {"log10_prefactor_per_second_at_250_C": 19.1, "log10_rate_constant_per_second": {"r²SCAN+rVV10": [7.6, 9.8, 11.3], "rev-vdW-DF2": [10.0, 11.7, 12.9], "optB88-vdW": [6.4, 8.9, 10.5], "spread": [3.6, 2.8, 2.4]}}}, "fastest_reaction_by_r²SCAN+rVV10_at_250_C": {"equation": "[C₆H₅N]H* + Hf(NMe₂)₄ → [C₆H₅N]Hf(NMe₂)₃* + HNMe₂, where the inhibitor's group is in square brackets", "sort": "an attack at the inhibitor's own N–H", "lengths_at_its_top_Å": {"N–H, parting": 1.43, "H–N, forming": 1.23, "Hf–N, forming": 3.92}, "barrier_eV": {"r²SCAN+rVV10": 0.61, "rev-vdW-DF2": 0.56, "optB88-vdW": 0.63, "spread": "0.07 eV (11%)"}, "top_eV": {"r²SCAN+rVV10": -0.47, "rev-vdW-DF2": -0.31, "optB88-vdW": -0.54, "spread": "0.23 eV (49%)"}, "reaction_energy_with_the_by_product_in_the_gas_eV": {"r²SCAN+rVV10": -1.25, "rev-vdW-DF2": -0.98, "optB88-vdW": -1.15, "spread": "0.27 eV (22%)"}, "desorption_barrier_of_the_by_product_eV": "The products lie under 0.1 eV higher apart than where the path ended, which may be a strained state.", "vibrations": "estimated", "log10_prefactor_per_second_at_250_C": 11.6}, "log10_rate_of_the_fastest_reaction_per_site_per_second": {"r²SCAN+rVV10": [2.6, 1.4, 0.6], "rev-vdW-DF2": [0.8, -0.1, -0.6], "optB88-vdW": [3.4, 2.1, 1.2], "spread": [2.6, 2.2, 1.8]}, "other_reactions": [{"equation": "Hf(NMe₂)₄ → C₈H₂₃HfN₄* + H*, by C–H scission", "r²SCAN+rVV10": {"top_eV": -0.4, "reaction_energy_eV": -1.73}}]}}, "comparison": {"about": "These are calculated steps on ideal slabs, and no forecast of whether or where a film grows, even where the methods agree. A rule that we built on such steps called 22 of 50 published cases of selective deposition rightly (44%), where always saying “no selectivity” gets 25. What follows comes from the same states as the rates above. The precursor's uptake is how often an empty site gains it for at least a second. Where the bound molecule stays that long, every collision is assumed to count, less any that a calculated saddle before that state turns back. Otherwise it's the collisions times the chance of its likeliest reaction that leaves its central atom there. It has a range where a product can fall back or carry that atom off, or where the whole molecule, if it ignored its neighbours, would fill most sites but leaves within a second, as the further step that uses that state up takes a second or no time. Where r²SCAN+rVV10 has a by-product leave within that second, its calculated exit is the further step, and gives no range. By our own criterion the inhibitor stays where a lone molecule takes the layer's form within 100 s at 100 Pa, and then can't return to the gas within a second. A form that loses an H to a metal, or an acidic one to a bare metallic nitride's N or a metal's adsorbed O (whose hop to the metal is assumed), stays instead unless it's over 0.2 eV uphill in free energy, with that H adsorbed or gone as H₂ at 0.1 Pa, and always where we lack the H's energy. The layer is then taken to be complete, unless heat removes one of its molecules, or takes one over the top of a scission on a metal (other than a β hydrogen's), within a second, which may only thin it, and the precursor then has no rate. Nor has it where a form that wouldn't last crosses such a top, or loses one of two fragments other than H, sooner than it returns to the gas. Otherwise, where no form stays the surface is taken to be clean, though a few molecules may still break there, and where only another form does, whose layer wasn't calculated, the precursor has no rate. A layer is full by our own cut-off on what a further molecule gains, and a missing molecule's site is as it was before the inhibitor came. Further bonds, cross-links and reactions of a molecule's leftover ligands are left out, and only a few sorts of loss were searched. A form that has given off a by-product is assumed not to return, though on a hydroxylated oxide it might, by taking a neighbouring OH's proton.", "the_inhibitor's_fate": {"W(110)": {"note": "These leave out its decomposition, which has no calculated rate.", "r²SCAN+rVV10": ["stays unless it decomposes", "stays unless it decomposes", "stays unless it decomposes"], "rev-vdW-DF2": ["stays unless it decomposes", "stays unless it decomposes", "stays unless it decomposes"], "optB88-vdW": ["stays unless it decomposes", "stays unless it decomposes", "stays unless it decomposes"]}, "Si₃N₄": {"r²SCAN+rVV10": ["reacts too slowly to stay", "reacts too slowly to stay", "reacts too slowly to stay"], "rev-vdW-DF2": ["reacts too slowly to stay", "reacts too slowly to stay", "reacts too slowly to stay"], "optB88-vdW": ["reacts too slowly to stay", "reacts too slowly to stay", "reacts too slowly to stay"], "HSE06-D3(BJ)": ["reacts too slowly to stay", "reacts too slowly to stay", "reacts too slowly to stay"], "ωB97M-V": ["reacts too slowly to stay", "reacts too slowly to stay", "reacts too slowly to stay"]}}, "log10_of_the_precursor's_uptake_on_W(110)_over_that_on_Si₃N₄": {"without the inhibitor": {"r²SCAN+rVV10": [0.8, 2.3, 3.5], "rev-vdW-DF2": [3.5, 4.9, 5.8], "optB88-vdW": [0.3, 1.9, 3.3], "spread": [3.2, 3.0, 2.5]}}, "at_250_C": {"the inhibitor": "By r²SCAN+rVV10, on W(110) the inhibitor stays unless it decomposes, and on Si₃N₄ it reacts too slowly to stay. On W(110) no rate is given for the layer's loss by heat.", "without the inhibitor": "By r²SCAN+rVV10, on W(110) the precursor binds by 4.0 eV and stays, and is assumed to be taken up at every collision, which is an upper limit, as any barrier on its way in is left out. On Si₃N₄ the precursor is taken up by reacting (N–H* + Hf(NMe₂)₄ → N–Hf(NMe₂)₃* + HNMe₂), at about 10^2 s⁻¹. Its calculated uptake is at least tenfold faster on W(110) by all 3 methods. It's over 1 s⁻¹ on both by r²SCAN+rVV10 and optB88-vdW."}}, "run_times": {"about": "Measured hours of all the calculations that this pair draws on, most of which other records share. A card is a GPU.", "programs": ["dft", "dft", "PET-MAD-S 1.6.0", "simple-dftd3 1.7"], "r²SCAN+rVV10": {"core_hours": 1033.56}, "rev-vdW-DF2": {"core_hours": 134.01}, "optB88-vdW": {"core_hours": 146.2}, "HSE06-D3(BJ)": {"core_hours": 0.15, "card_hours": 0.1}, "ωB97M-V": {"core_hours": 0.38, "card_hours": 0.17}, "searches, and other runs": {"core_hours": 439.62, "card_hours": 0.27}}}